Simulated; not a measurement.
{"formula": "Ba2NiAs2", "space_group": "C2/m", "property": "optical response and colour of a metal", "method": {"name": "r²SCAN+rVV10", "program": "dft", "known_error": "In our tests on 21 metals, its reflectance near 633 nm missed the measured one by 4 percentage points in the median, but by 19 to 28 in copper, TiN and AuAl₂, and in an earlier test by 38 in VN."}, "notes": ["The spectrum is that of independent particles, without local fields or spin–orbit coupling. The free electrons' damping isn't calculated, but taken as 0.1 eV. The transitions between bands are smeared by 0.1 eV, and their lifetimes, which would smooth peaks and dips, are left out.", "A reflectance is a flat surface's at normal incidence, and the colour is that of its mirror reflection in daylight. They and ε are means over polarisations. The film is free-standing and has that mean ε, and the sunlight is AM1.5G. The sphere is far smaller than the wavelength, and a value for a range is a mean over photon energy.", "The lowest plasmon is taken as the first energy at which ε₁ rises through zero with an ε₂ under 2, or under 5 if that zero is sharp. The strongest peak of energy loss can lie far higher. Over 8 eV ε₁ often grazes zero, so the plasmon can be many eV wide, and another zero could have counted. Its energy hasn't been tested against measurement."], "structure": {"cell": {"a": 11.971, "b": 4.167, "c": 11.41, "beta": 107.35}, "sites": [["Ba", "4i", 0.087, 0, 0.4022], ["Ba", "4i", 0.3075, 0, 0.8662], ["Ni", "4i", 0.4282, 0, 0.1795], ["As", "4i", 0.0401, 0, 0.9018], ["As", "4i", 0.3523, 0, 0.3441]], "relaxed_in": "r²SCAN+rVV10", "starting_structure": "a calculated one from the Alexandria database"}, "values": {"unscreened_plasma_energy_of_free_electrons_eV": 1.97, "least_unscreened_plasma_energy_over_polarisations_eV": 0.79, "polarisation_of_plasmon_and_onset": "in the direction in which the crystal conducts best", "lowest_plasmon_eV": 11.45, "interband_onset_eV": null, "reflectance_percent": {"450 nm": 33, "550 nm": 37, "633 nm": 41, "650 nm": 42}, "permittivity_at_633_nm": {"ε1": 3.0, "ε2": 12}, "interband_ε2": {"0.5 eV": 17, "0.75 eV": 6.4, "1 eV": 4.8, "1.25 eV": 12, "1.5 eV": 14, "2 eV": 11, "3 eV": 6.6, "5 eV": 7.2}, "colour_CIELAB": {"L*": 68, "a*": 1, "b*": 6, "C*": 6}, "sunlight_absorbed_by_an_opaque_piece_percent": 61, "daylight_through_a_10_nm_film_percent": 42, "width_of_hyperbolic_range_eV": 0.3, "absorption_of_a_small_sphere_in_water_um2_per_um3": {"400 to 700 nm": 19, "700 to 1350 nm": 5.9}, "mean_interband_ε2_from_800_to_2500_nm": 9.5}, "ground_state": {"method": "r²SCAN+rVV10", "program": "dft", "energy_above_hull_meV_per_atom": 85, "magnetic_order": "none"}, "notes_on_the_results": {"notes": ["The free electrons' plasma energy is 1.97 eV (3.1 along b, 1.2 at 30° from a and 0.8 at 47° from c). The plasmon is given for light polarised in the direction in which the crystal conducts best. That polarisation's ε₁ first rises through zero at 1.07 eV, but with an ε₂ of 6.4 that is too damped to count as a plasmon. The lowest zero that is sharp, or has little loss, is the plasmon at 11.45 eV.", "Up to 8 eV, the mean ε₂ of the transitions between bands has a local peak of 15 at 1.4 eV. For light polarised in the direction in which the crystal conducts best, the ε₂ of the transitions between bands is already over 1 at 0.3 eV, the lowest energy that is looked at, so no onset is given. A clear window, in which it stays under 1 just above the plasmon, is looked for only where the plasmon lies under 5 eV.", "At 633 nm, by axis, ε is −1.4 + 18i at 10° from c, 1.7 + 9.3i along b and 8.6 + 7.9i at 28° from a. Depending on the polarisation, the reflectance runs from 33 to 53%, a contrast of 20 points.", "The absorption of a small sphere of it in water has no strong, clear peak between 0.5 and 5 eV, but rises to 49 μm² per μm³ by 5 eV. The sphere's plasmon needs ε₁ near −3.5 and a small ε₂.", "From 0.52 eV to 0.82 eV the crystal is hyperbolic: ε₁ is negative for one polarisation and positive for another, and in both larger in size than ε₂. The loss matters least at 0.68 eV, where ε is −21 + 15i along b and 12 + 4.7i nearly perpendicular to the bc plane. Its lower end is set by the negative ε₁, and just beyond it ε is −35 + 36i along b. Its upper end is set by the negative ε₁, and just beyond it ε is −9.5 + 9.8i along b."]}, "run_times": {"this_property": ["r²SCAN+rVV10 single point with independent-particle optics (10 atoms, 240 k-points, 174 bands, k·p interpolation between the k-points): 70 s on 16 vCPUs (AMD EPYC)."]}}